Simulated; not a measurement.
{"formula": "MnPd11", "space_group": "Immm", "property": "relaxed structure and formation energy", "method": {"name": "r²SCAN", "program": "dft", "known_error": "On magnetic metals in our tests, it missed measured formation enthalpies by 0.08 eV per atom and volumes by 2% on average. Its competing phases and elements may have used any of our builds. Put on one zero, their energies agreed within 0.13 meV per atom in nine of ten, but about one magnetic run in fifty ended in another state."}, "notes": ["A learned potential took the relaxation's first steps, and DFT finished it. No distortion of lower symmetry was looked for, except any that an order of spins or orbitals brings, so the crystal may be unstable against one.", "The hull is built from a list of measured and predicted phases of these elements, in the same method. Most of those were relaxed by a learned potential and then loosely by DFT, which in a few left the potential's cell as it was.", "In our tests the cohesive energies of 22 transition metals missed by 0.4 eV per atom on average, and a compound carries its elements' errors in proportion.", "The states at the Fermi level are averaged over about 0.1 eV.", "A label such as Pd1 counts that element's sites, in the structure's order.", "Our list of phases has no other structure of this formula, so none was compared.", "r²SCAN can give a metal moments that are too large, or that the real one lacks, and can choose the wrong order."], "values": {"formation_energy_eV_per_atom": -0.132, "energy_above_hull_meV_per_atom": 0, "cohesive_energy_eV_per_atom": 4.16, "band_gap_eV": 0.0, "states_at_fermi_level_per_eV_per_atom": 1.02, "unenhanced_sommerfeld_coefficient_mJ_per_K2_per_mol_of_atoms": 2.4, "density_g_per_cm3": 11.36, "volume_Å3_per_atom": 14.94, "magnetic_order": "ferromagnetic", "kind_of_order_is_decided_in_this_method": true, "net_moment_μB_per_formula_unit": 8.14, "dimensions_of_bonding": 3, "is_polar": false, "nearest_neighbours_Å": {"Pd–Pd": 2.73, "Mn–Pd": 2.74}, "neighbours": {"Mn": "12 Pd (4 at 2.74 and 8 at 2.75 Å) [cuboctahedron]", "Pd1": "12 Pd (4 at 2.74, 4 at 2.78 and 4 at 2.80 Å) [cuboctahedron]", "Pd2": "10 Pd at 2.73 to 2.80 Å and 2 Mn at 2.74 Å [cuboctahedron]", "Pd3": "12 Pd at 2.74 to 2.80 Å [cuboctahedron]", "Pd4": "10 Pd at 2.73 to 2.80 Å and 2 Mn at 2.75 Å [cuboctahedron]", "Pd5": "1 Mn at 2.75 Å and 11 Pd at 2.75 to 2.79 Å [cuboctahedron]"}, "shortest_distances_of_other_pairs_Å": {"Mn–Mn": 3.9}, "lowest_mixture_of_other_formulas": [{"formula": "MnPd10", "space_group": "C2/m", "share_of_atoms": 0.917, "formation_energy_eV_per_atom": -0.144, "structure_is_by_analogy": true}, {"formula": "Pd", "share_of_atoms": 0.083}], "energy_above_that_mixture_meV_per_atom": 0}, "structure": {"cell": {"a": 3.903, "b": 7.845, "c": 11.707}, "sites": [["Mn", "2a", 0, 0, 0], ["Pd", "2d", 0.5, 0, 0.5], ["Pd", "4h", 0, 0.2553, 0.5], ["Pd", "4i", 0, 0, 0.3363], ["Pd", "4j", 0.5, 0, 0.1653], ["Pd", "8l", 0, 0.2477, 0.1662]], "relaxed_in": "r²SCAN", "before_relaxation": {"source": "a guess, made by putting other elements into another crystal's structure, and relaxing or resizing it with learned potentials", "space_group": "Immm", "cell": {"a": 3.895, "b": 7.856, "c": 11.746}, "sites": [["Mn", "2a", 0, 0, 0], ["Pd", "2d", 0.5, 0, 0.5], ["Pd", "4h", 0, 0.2547, 0.5], ["Pd", "4i", 0, 0, 0.3355], ["Pd", "4j", 0.5, 0, 0.1649], ["Pd", "8l", 0, 0.2476, 0.1662]]}}, "notes_on_the_results": {"notes": ["The formation energy is relative to antiferromagnetic δ-Mn (lower in r²SCAN than its usual form) and fcc Pd (ferromagnetic in r²SCAN, unlike the real metal; the moments lower that metal by about 10 meV per Pd atom).", "The relaxed crystal is itself among the listed phases, one built by analogy with a form of MnPd₅Pt₆."]}, "run_times": {"relaxation_and_ground_state": ["The learned potential PET-OMat, first guess at the structure, which DFT may not use (12 atoms): 11 s on 4 vCPUs (AMD EPYC).", "r²SCAN single point, 3 runs (12 atoms, spin-polarised): from 13 s (48 k-points) to 25 s (189 k-points, light settings) on 4 vCPUs (AMD EPYC), summing to 58 s.", "r²SCAN single point, 8 runs (spin-polarised): from 10 s (12 atoms, 320 k-points, light settings) to 80 s (48 atoms, 80 k-points, light settings) on 16 vCPUs, summing to 4.8 min.", "r²SCAN relaxation, 3 runs (spin-polarised): from 20 s (12 atoms, 288 k-points, 5 steps) to 65 s (24 atoms, 270 k-points, 4 steps) on 16 vCPUs (AMD EPYC), summing to 1.9 min.", "r²SCAN single point with band energies (12 atoms, 540 k-points, bands at 192 k-points, spin-polarised): 42 s on 16 vCPUs (AMD EPYC).", "Together these used 2.0 vCPU-hours."]}}